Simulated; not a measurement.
{"formula": "La2MgNiO6", "space_group": "R-3", "property": "point defect", "of": {"defect": "Mg on La's site"}, "method": {"name": "HSE06 supercell at one k-point, with the atoms held where r²SCAN left them after a search in PBEsol, and corrected for its size", "program": "VASP 6.6.1, with our DFT code for the band gap and the permittivities, and pydefect 0.10.1 for the correction"}, "notes": ["Charges from +3 to −1 were calculated, in a supercell of 80 atoms whose images lie 10.8 Å apart. There, at one mean-value k-point, away from Γ, VASP relaxed 15 defect structures with PBEsol, and then, with r²SCAN, the best at each charge that the defect held. A relaxation stops, often at its first step in the second functional, once it is predicted to gain under 4 meV more in the first or 8 meV in the second, and that gain is counted. One that runs out of steps may have up to 50 meV left. The size correction (after Kumagai and Oba) uses a static permittivity of 22 to 27 by axis.", "In such a compound of Ni, HSE06's gap may be too wide as well as too narrow, and the levels' depths err with it.", "The remaining notes are on the crystal's structure and ground state.", "The gap in r²SCAN is typically 20 to 30% too narrow, by our tests."], "caution": "Some of these results are doubtful; see the notes after them.", "structure": {"cell": {"a": 5.474, "c": 13.174}, "sites": [["La", "6c", 0, 0, 0.2508], ["Mg", "3a", 0, 0, 0], ["Ni", "3b", 0, 0, 0.5], ["O", "18f", 0.0152, 0.4572, 0.2475]], "relaxed_in": "r²SCAN", "starting_structure": "a calculated one from the Materials Project"}, "values": {"host_band_gap_eV": 2.67, "stable_charges": [1, -1], "transition_levels": [{"charges": "+1/-1", "above_valence_band_eV": 0.73, "below_conduction_band_eV": 1.95}]}, "ground_state": {"method": "r²SCAN", "program": "our DFT code", "energy_above_hull_meV_per_atom": 0, "magnetic_order": "none"}, "notes_on_the_results": {"notes": ["VASP then ran HSE06 on three of the defect's structures and on the perfect cell, with the atoms held. Those are the states that were stable in r²SCAN or might become so, and the hybrid hasn't tested any other charge. The valence-band top is the perfect cell's highest level, moved by r²SCAN's step from its k-point to the true top, and the gap of 2.7 eV is HSE06's by our DFT code.", "As the Fermi level rises through the gap, the defect's charge goes from +1 to −1. (+1/−1) lies 0.73 eV above the valence-band top and 1.95 eV below the conduction-band bottom. It takes more than one electron at once (negative U), and there the charge 0 lies 0.43 eV higher.", "Counting from the valence-band top, the study from r²SCAN's energies, in the same gap, has (+1/−1) at 0.63 eV.", "At a charge of −1, it has 6 O at 2.24 to 2.28 Å, where La had 9 O at 2.46 to 2.74 Å (of which 3 O are now 3.38 Å away), and lies 0.6 Å off the site. At a charge of +1, it has 7 O at 2.07 to 2.79 Å, where La had 9 O at 2.46 to 2.74 Å (of which 3 O are now 3.03 to 3.32 Å away), and lies 0.7 Å off the site, and one O atom has moved 1.4 Å towards the defect's site, and two O have formed a bond of 1.50 Å.", "At a charge of 0, HSE06 leaves a force of 1.2 eV/Å, net of any in the perfect cell, on an atom of a localised state that misses being stable by 0.43 eV, so that state might gain up to some tenths of an eV by relaxing.", "This Mg has no valence electron left to give once the defect's charge is −1, so at +1 the further holes are on the host's atoms. Only the nearest neighbours are listed, so longer bonds may be left out. The host's Ni may turn high-spin beside a defect, which wasn't sought, so lower states may have been missed."], "on_the_method": {"known_error": "This sort of defect wasn't checked systematically, but donors' levels deeper than 0.1 eV were 0.3 eV from measured ones on average, and anion vacancies' 0.5 eV."}}, "run_times": {"this_property": ["Our DFT code, r²SCAN single point (10 atoms, 98 k-points): 15 s on 4 vCPUs (Intel Xeon).", "Our DFT code, HSE06 single point with band energies (10 atoms, 98 k-points, bands at 1 k-point): 42 s on 16 vCPUs (Intel Xeon).", "Our DFT code, r²SCAN single point with band energies (10 atoms, 162 k-points, bands at 4 k-points): 8 s on 4 vCPUs (Intel Xeon).", "Our DFT code, r²SCAN DFPT Γ-point phonons, permittivity and Born charges with their ground state (10 atoms, 5×5×5 k-mesh, further k-points of its own for the field's response): 14 s on 16 vCPUs (AMD EPYC).", "pydefect, finite-size charge corrections, 24 runs: 1 to 4 s each on 4 vCPUs, summing to 63 s.", "Its runs, timed or not, include those on the perfect crystal, and the semilocal search for the defect's structures."]}}